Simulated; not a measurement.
{"formula": "La9Al3N2", "space_group": "P-3m1", "property": "orbital make-up of the electronic states", "method": {"name": "r²SCAN, with Löwdin's projections of the states", "program": "our DFT code", "known_error": "In our tests on 61 crystals, our DFT code and VASP agreed within 0.05 eV on a centre and 1 point on a share nine times in ten, but another choice of orbitals often changes a share by 10 to 60% of itself, and typically moves a centre by 0.1 eV, or by 0.3 for an early metal's d and 0.7 for a metal's p."}, "notes": ["Our DFT code projects the states on free atoms' orbitals, made orthogonal by Löwdin's method, and our own script averages over energy, so counts and shares are approximate.", "A shell's centre is the mean energy of the middle 80% of its filled states, over all its element's atoms, and its marks are the means around their 10% and 90% points. Its count includes its share of the bonds, so a formally empty shell has one too.", "What a shell has below the lowest energy that is counted, as in the 2s bands of N, O and F, is left out, so its count can be short.", "Energies are from the Fermi level, and states are counted down to −12 eV. A shell may have gaps between its marks, so its centre is a mean and needn't be a level. Weight in a distant band can pull a mark far out, and the centre too.", "Densities of states are of both spins, and are converged to about 5%, except beside narrow peaks and in dips. Those at the Fermi level are averaged over about 0.1 eV, so beside a steep edge they take in its tail.", "The rest of the states lies in shells that aren't named, such as most elements' outer s, or in no orbital, as between the atoms. Most metals' empty p shells aren't projected on, so their neighbours' counts and shares take in part of that weight.", "The d shell of La is wide enough to take in part of the neighbours' states, so its weight in the filled states and at the Fermi level can be too high.", "The f shell of La is empty in the free atom, so its count is mixed in from other states, and its weight in the filled states and at the Fermi level depends much on the projection.", "The remaining notes are on the crystal's structure and ground state.", "r²SCAN can give a metal moments that are too large, or that the real one lacks, and can choose the wrong order."], "caution": "The crystal's structure or ground state is in some doubt; see the notes after the results.", "values": {"filled_shells": {"La 5d": {"electrons_per_atom": 2.0, "centre_eV": -1.6, "lower_mark_eV": -4.4, "upper_mark_eV": -0.3}, "La 4f": {"electrons_per_atom": 0.1, "centre_eV": -1.73, "lower_mark_eV": -4.0, "upper_mark_eV": -0.2}, "Al 3p": {"electrons_per_atom": 2.2, "centre_eV": -1.22, "lower_mark_eV": -2.0, "upper_mark_eV": -0.5}, "N 2p": {"electrons_per_atom": 3.8, "centre_eV": -3.57, "lower_mark_eV": -4.3, "upper_mark_eV": -2.8}}, "states_at_the_fermi_level_per_eV_per_atom": 0.6, "mean_states_per_eV_per_atom_in_ranges_from_the_fermi_level": {"−1.5 to 0 eV": 0.9, "−0.3 to 0 eV": 0.57, "0 to 0.3 eV": 0.75, "0 to 1.5 eV": 1.21}, "shares_at_the_fermi_level_percent": {"La 5d": 78, "La 4f": 9, "Al 3p": 7, "N 2p": 1, "the rest": 5}, "states_at_the_fermi_level_per_eV_per_atom_of_its_element": {"La 5d": 0.73, "La 4f": 0.082, "Al 3p": 0.2, "N 2p": 0.047}}, "structure": {"cell": {"a": 7.173, "c": 8.782}, "sites": [["La", "3e", 0.5, 0, 0], ["La", "6i", 0.1706, 0.8294, 0.3295], ["Al", "1a", 0, 0, 0], ["Al", "2d", "1/3", "2/3", 0.6656], ["N", "2d", "1/3", "2/3", 0.1735]], "relaxed_in": "r²SCAN", "starting_structure": "a calculated one from the Alexandria database"}, "ground_state": {"method": "r²SCAN", "program": "our DFT code", "energy_above_hull_meV_per_atom": 44, "magnetic_order": "ferromagnetic", "kind_of_order_is_decided_in_this_method": false}, "notes_on_the_results": {"notes": ["Within 1.5 eV of the Fermi level the density of states, per eV and atom and averaged over about 0.1 eV, is highest (1.51) at +1.05 eV. Within 1.5 eV of the Fermi level it is lowest (0.57) at −0.15 eV.", "The remaining notes are on the crystal's structure and ground state.", "The magnetic order is undecided, since a rougher run with opposed spins, which are slight within the atomic spheres, ended near or below parallel spins and wasn't followed up."]}, "run_times": {"this_property": ["Our DFT code, r²SCAN single point with density of states, 2 runs (14 atoms, 968-point k-mesh for the density of states, spin-polarised): 75 s (144 k-points) and 2.2 min (486 k-points) on 16 vCPUs (AMD EPYC)."]}}